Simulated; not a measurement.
{"material": "amorphous SiO₂/largely crystalline HfO₂ with an oxide layer of 75% Zr and 25% P", "family": "dipole layers between amorphous silica and largely crystalline hafnia", "design": {"dopant": "P", "codopant": "Zr", "share": 75}, "added_cations_1e14_per_cm2": {"P": 1.81, "Zr": 5.44}, "method": "Learned potentials made this structure. NEP89 quenched the two films, and PET-MAD relaxed them, and then, with every mass set to 25 u, melted the middle of the stack at 5000 K, held it at 3200 K for 4.5 ps, cooled it to 1400 K in 9 ps and then to 100 K, and relaxed it. r²SCAN at 500 eV (PAW, Γ point, dipole correction) then relaxed it for up to 12 steps, towards 0.12 eV/Å. Atoms tagged 0 stayed where the potentials put them, and those tagged 2 moved as one body. The undoped stacks' and crystalline oxides' values were calculated beforehand in the DFT code, with the same PAW files. A threshold shift is the vacuum step of a blank, which is the same stack with a layer of HfO₂, less this stack's. In trials with P alone, no chain of bonds joined the silica to the hafnia in 3 of 16 cells. The shift of such a cell is that of two separate faces with the oxide between them, and not of a bonded gate stack.", "check_against_measurements": "This method missed its check: for six elements, differences between mean shifts were 0.32 V off, where 0.25 was allowed and predicting no change gives 0.44. That supports a large change's direction, and not its size. The other quantities are unchecked. No measured shift was compared for P. No measured shift was compared for Zr.", "limits": "There is no silicon channel, gate metal or fixed charge, and the layer was put at the interface by hand. The potentials have no explicit long-range electrostatics. PET-MAD's energies favour large dipoles more than r²SCAN's do, so it probably exaggerates differences between layers. The slab's free faces can set its gap. The melt's height is fixed by an assumed volume for each oxide, which the added thickness mostly repeats.", "note": "This is one small glass. Its step scatters from glass to glass by 0.6 to 1.2 V, depending on the layer, so only the mean of many is a prediction. A state's shares are as the DFT code divides it among the atoms, and another division would give other shares.", "zero_of_the_shifts": "The blank only adds HfO₂ to HfO₂, which should shift nothing, yet its vacuum step lies 0.26 ± 0.05 V from that of the stack with no layer, for an unknown cause. So the zero of these shifts is unsure by about that much, and those from the blank were mostly more negative than the measured ones. This layer's mean shift is negative from the blank and positive from the stack with no layer, so the calculation doesn't show which way it moves a threshold.", "threshold_shift_of_all_cells_V": {"mean": -0.114, "standard_error": 0.075, "cells": 125, "mean_from_the_stack_with_no_layer": 0.138}, "r2SCAN": {"vacuum_step_hafnia_less_silica_eV": -0.717, "slab_gap_eV": 3.481, "highest_filled_state_shares": {"Si": 0.0, "O": 0.95, "Hf": 0.05, "P": 0.0, "Zr": 0.0}, "lowest_empty_state_shares": {"Si": 0.01, "O": 0.39, "Hf": 0.11, "P": 0.01, "Zr": 0.48}, "threshold_shift_V": -0.827, "largest_force_left_eV_per_angstrom": 0.048, "dopants": {"P": {"effective_coordination_number": 3.97, "oxygen_bond_angstrom": 1.539, "share_of_its_oxygens_on_Si": 0.12, "share_of_its_oxygens_on_Hf": 0.62}, "Zr": {"effective_coordination_number": 4.67, "oxygen_bond_angstrom": 2.035, "share_of_its_oxygens_on_Si": 0.32, "share_of_its_oxygens_on_Hf": 0.52}}, "Si_O_Si_bridges": 43, "oxygens_on_one_Si": 10, "O_O_bonds": 0}, "structure_from_the_learned_potentials": {"cell_angstrom": [10.5, 10.5, 29.0], "elements": "Si O Si Si Si O O O O Si O O Si O O O O O Si O O Si O O Si Si O Si O Si O O O O Si O O Si O Si O O O Si Si O Si Si Si O Si O O O Si O O O O O O O O Si O O O O O Si O O Hf O Hf O O O O O O Hf O O O Hf Hf O Hf O O Hf Hf Hf O O Hf O Hf O O Hf Hf Hf O Hf O O O Hf O O Hf Hf Hf O O O O O O Hf O O Hf O O O O O O O O O O Hf O O Hf Hf O O O O P O O Zr Zr O Zr O O O O O Zr O Zr P O O O Zr O O O O O", "tags": "0000100111000100000111001101100111011011100001101100001110011011110010002212121222122121222221112111211221222211221221211221112222211111121111111111111111111111111111111", "positions_angstrom": [[8.664, 9.329, 6.032], [10.185, 8.838, 5.971], [7.684, 6.596, 5.885], [7.259, 2.282, 8.311], [8.071, 8.553, 11.342], [2.057, 10.131, 5.953], [5.978, 1.662, 7.518], [2.814, 4.822, 11.322], [4.679, 5.974, 12.784], [2.799, 2.381, 8.871], [9.453, 3.037, 5.038], [3.985, 9.291, 7.428], [4.941, 5.082, 6.058], [1.84, 9.953, 10.2], [10.035, 4.465, 7.288], [1.264, 8.725, 8.017], [8.048, 9.364, 7.552], [1.68, 3.224, 8.085], [7.469, 8.053, 8.352], [4.249, 8.853, 12.685], [5.173, 5.291, 10.289], [1.419, 0.798, 11.016], [6.226, 5.941, 5.542], [8.746, 0.332, 5.422], [5.268, 4.365, 8.972], [4.4, 4.848, 11.661], [8.416, 2.32, 7.196], [8.716, 1.131, 10.915], [4.168, 3.192, 9.082], [5.539, 1.998, 5.972], [4.389, 0.881, 5.701], [0.497, 5.809, 12.198], [0.74, 7.662, 10.429], [7.912, 1.445, 9.534], [3.386, 0.126, 6.743], [2.279, 1.989, 10.342], [0.619, 4.756, 9.814], [2.026, 5.938, 5.906], [8.472, 10.084, 11.288], [5.328, 9.5, 11.616], [6.758, 3.721, 8.866], [6.88, 1.986, 5.049], [7.811, 8.13, 5.284], [4.512, 8.522, 8.73], [0.859, 4.606, 8.202], [1.94, 0.476, 12.522], [0.371, 3.162, 13.766], [1.22, 8.806, 6.396], [1.219, 4.64, 11.334], [4.983, 3.411, 12.117], [9.922, 4.499, 5.659], [8.8, 5.603, 5.263], [1.813, 5.718, 7.507], [5.887, 7.891, 8.211], [0.27, 7.378, 11.958], [0.868, 3.317, 12.232], [6.649, 3.692, 14.377], [4.932, 5.23, 7.662], [3.539, 5.602, 5.44], [3.222, 7.749, 9.369], [5.571, 0.53, 11.983], [0.9, 5.006, 5.142], [4.995, 9.41, 10.037], [1.768, 8.505, 9.508], [8.003, 7.955, 9.85], [9.177, 7.7, 12.172], [4.967, 3.49, 5.748], [1.839, 7.519, 5.653], [1.116, 8.213, 13.054], [8.409, 1.913, 5.625], [7.998, 6.759, 7.5], [3.024, 1.074, 7.986], [6.217, 5.382, 22.436], [7.329, 3.632, 22.145], [4.893, 0.273, 19.748], [10.05, 0.13, 21.948], [1.453, 10.255, 17.962], [7.659, 1.883, 23.959], [10.164, 1.528, 17.639], [4.85, 1.88, 23.911], [10.049, 3.625, 21.944], [3.553, 0.129, 23.534], [1.205, 7.45, 17.657], [2.081, 0.129, 22.142], [7.33, 0.134, 22.146], [2.862, 8.768, 17.085], [0.965, 1.879, 22.425], [8.323, 3.162, 19.108], [0.967, 8.879, 22.427], [2.409, 8.88, 23.957], [2.408, 1.882, 23.95], [8.805, 3.629, 23.532], [0.967, 5.378, 22.426], [10.114, 3.958, 19.902], [6.45, 0.368, 18.472], [2.164, 10.151, 15.46], [6.218, 8.884, 22.434], [6.297, 6.96, 18.414], [0.501, 0.655, 15.982], [1.018, 3.791, 18.434], [4.801, 0.132, 21.951], [4.84, 6.884, 19.807], [1.972, 5.704, 18.551], [8.804, 0.132, 23.534], [7.661, 5.38, 23.962], [1.56, 1.776, 18.661], [10.103, 1.88, 23.904], [4.851, 5.381, 23.91], [2.079, 7.129, 22.144], [6.215, 1.883, 22.435], [3.559, 5.171, 19.736], [5.636, 3.762, 18.036], [3.553, 7.128, 23.536], [3.551, 3.629, 23.534], [10.484, 8.848, 18.58], [10.048, 7.128, 21.944], [4.851, 8.879, 23.907], [5.81, 8.848, 20.148], [2.408, 5.379, 23.956], [9.065, 5.596, 19.341], [5.937, 1.949, 20.347], [8.807, 7.13, 23.535], [7.661, 8.886, 23.961], [0.564, 2.021, 20.286], [4.734, 3.514, 19.838], [6.069, 5.22, 20.264], [4.8, 7.13, 21.951], [10.103, 5.378, 23.9], [4.8, 3.63, 21.952], [2.08, 3.631, 22.139], [10.103, 8.875, 23.903], [9.641, 6.489, 15.23], [0.779, 8.788, 20.262], [8.199, 9.98, 14.453], [4.089, 9.811, 18.182], [7.067, 8.886, 18.362], [0.968, 5.456, 20.283], [7.329, 7.133, 22.151], [8.266, 1.344, 18.324], [5.541, 4.112, 16.004], [5.028, 5.878, 15.606], [7.55, 4.823, 16.557], [8.728, 9.976, 19.014], [9.514, 3.961, 13.967], [2.553, 3.474, 15.859], [8.642, 7.84, 17.626], [6.582, 8.477, 12.006], [8.736, 8.159, 15.596], [2.53, 9.431, 13.626], [3.526, 7.221, 18.356], [8.233, 5.214, 14.705], [3.486, 1.889, 19.4], [3.698, 8.228, 15.241], [2.018, 2.2, 16.566], [10.342, 1.196, 10.82], [7.873, 1.191, 16.329], [6.261, 2.151, 12.928], [8.034, 2.074, 12.051], [7.409, 5.147, 18.565], [7.202, 0.141, 15.401], [0.178, 1.675, 14.338], [6.798, 9.375, 16.307], [6.058, 0.825, 14.681], [5.175, 7.238, 14.17], [10.131, 9.434, 16.253], [3.914, 3.09, 15.266], [7.198, 7.06, 14.48], [1.568, 3.864, 14.733], [2.778, 4.638, 16.821]]}, "structure_after_r2SCAN": {"cell_angstrom": [10.5, 10.5, 29.0], "elements": "Si O Si Si Si O O O O Si O O Si O O O O O Si O O Si O O Si Si O Si O Si O O O O Si O O Si O Si O O O Si Si O Si Si Si O Si O O O Si O O O O O O O O Si O O O O O Si O O Hf O Hf O O O O O O Hf O O O Hf Hf O Hf O O Hf Hf Hf O O Hf O Hf O O Hf Hf Hf O Hf O O O Hf O O Hf Hf Hf O O O O O O Hf O O Hf O O O O O O O O O O Hf O O Hf Hf O O O O P O O Zr Zr O Zr O O O O O Zr O Zr P O O O Zr O O O O O", "tags": "0000100111000100000111001101100111011011100001101100001110011011110010002212121222122121222221112111211221222211221221211221112222211111121111111111111111111111111111111", "positions_angstrom": [[8.664, 9.329, 6.032], [10.185, 8.838, 5.971], [7.684, 6.596, 5.885], [7.259, 2.282, 8.311], [8.017, 8.6, 11.336], [2.057, 10.131, 5.953], [5.978, 1.662, 7.518], [2.758, 4.854, 11.214], [4.54, 6.087, 12.712], [2.81, 2.389, 8.862], [9.453, 3.037, 5.038], [3.985, 9.291, 7.428], [4.941, 5.082, 6.058], [1.826, 9.985, 10.227], [10.035, 4.465, 7.288], [1.264, 8.725, 8.017], [8.048, 9.364, 7.552], [1.68, 3.224, 8.085], [7.469, 8.053, 8.352], [4.158, 9.004, 12.639], [5.16, 5.34, 10.256], [1.368, 0.86, 10.98], [6.226, 5.941, 5.542], [8.746, 0.332, 5.422], [5.272, 4.37, 8.969], [4.326, 4.935, 11.603], [8.416, 2.32, 7.196], [8.682, 1.157, 10.903], [4.182, 3.19, 9.076], [5.539, 1.998, 5.972], [4.389, 0.881, 5.701], [0.531, 5.913, 12.186], [0.67, 7.731, 10.405], [7.869, 1.409, 9.519], [3.386, 0.126, 6.743], [2.27, 2.019, 10.324], [0.546, 4.832, 9.774], [2.026, 5.938, 5.906], [8.472, 10.117, 11.325], [5.273, 9.587, 11.573], [6.764, 3.724, 8.873], [6.88, 1.986, 5.049], [7.811, 8.13, 5.284], [4.512, 8.522, 8.73], [0.859, 4.606, 8.202], [1.831, 0.643, 12.513], [0.124, 3.38, 13.614], [1.22, 8.806, 6.396], [1.162, 4.732, 11.276], [4.9, 3.497, 12.064], [9.922, 4.499, 5.659], [8.8, 5.603, 5.263], [1.813, 5.718, 7.507], [5.887, 7.891, 8.211], [0.208, 7.46, 11.94], [0.716, 3.41, 12.11], [6.512, 3.834, 14.285], [4.932, 5.23, 7.662], [3.539, 5.602, 5.44], [3.209, 7.778, 9.394], [5.57, 0.616, 11.907], [0.9, 5.006, 5.142], [4.966, 9.475, 9.992], [1.753, 8.542, 9.518], [7.995, 7.99, 9.848], [9.1, 7.716, 12.168], [4.967, 3.49, 5.748], [1.839, 7.519, 5.653], [1.022, 8.356, 13.003], [8.409, 1.913, 5.625], [7.998, 6.759, 7.5], [3.024, 1.074, 7.986], [5.833, 5.757, 22.303], [6.945, 4.008, 22.013], [4.554, 0.638, 19.622], [9.666, 0.505, 21.815], [1.114, 10.587, 17.822], [7.275, 2.258, 23.827], [9.834, 1.844, 17.467], [4.466, 2.255, 23.779], [9.665, 4.0, 21.811], [3.169, 0.505, 23.402], [0.873, 7.787, 17.534], [1.697, 0.504, 22.01], [6.946, 0.51, 22.013], [2.56, 9.088, 16.985], [0.581, 2.254, 22.292], [8.002, 3.493, 18.942], [0.583, 9.255, 22.295], [2.025, 9.256, 23.824], [2.024, 2.257, 23.818], [8.421, 4.005, 23.4], [0.583, 5.754, 22.293], [9.748, 4.313, 19.778], [6.138, 0.703, 18.368], [1.876, 10.373, 15.358], [5.834, 9.259, 22.301], [5.946, 7.308, 18.292], [0.213, 0.913, 15.858], [0.634, 4.118, 18.297], [4.417, 0.508, 21.819], [4.483, 7.228, 19.683], [1.621, 6.026, 18.402], [8.42, 0.507, 23.402], [7.277, 5.756, 23.829], [1.195, 2.128, 18.536], [9.718, 2.256, 23.771], [4.467, 5.756, 23.778], [1.695, 7.505, 22.011], [5.83, 2.258, 22.302], [3.2, 5.505, 19.58], [5.314, 4.063, 17.914], [3.169, 7.504, 23.403], [3.167, 4.005, 23.402], [10.176, 9.179, 18.471], [9.664, 7.504, 21.811], [4.467, 9.254, 23.774], [5.458, 9.203, 20.03], [2.024, 5.755, 23.824], [8.644, 5.939, 19.319], [5.579, 2.313, 20.216], [8.423, 7.505, 23.403], [7.277, 9.261, 23.828], [0.191, 2.372, 20.153], [4.368, 3.859, 19.708], [5.696, 5.569, 20.13], [4.416, 7.505, 21.818], [9.719, 5.753, 23.768], [4.416, 4.005, 21.819], [1.696, 4.007, 22.006], [9.719, 9.25, 23.771], [9.386, 6.723, 15.198], [0.484, 9.156, 20.136], [7.796, 10.167, 14.338], [3.758, 10.16, 18.062], [6.743, 9.219, 18.288], [0.601, 5.818, 20.123], [6.945, 7.508, 22.018], [7.962, 1.668, 18.188], [5.346, 4.249, 15.876], [4.782, 6.018, 15.536], [7.308, 5.052, 16.454], [8.426, 10.306, 18.866], [9.297, 4.247, 13.723], [2.24, 3.777, 15.744], [8.315, 8.12, 17.553], [6.509, 8.546, 11.946], [8.437, 8.379, 15.544], [2.408, 9.593, 13.594], [3.178, 7.555, 18.243], [8.029, 5.426, 14.608], [3.129, 2.236, 19.259], [3.49, 8.457, 15.18], [1.702, 2.503, 16.448], [10.299, 1.233, 10.734], [7.561, 1.41, 16.199], [6.203, 2.262, 12.846], [8.01, 2.142, 12.006], [7.05, 5.492, 18.438], [6.851, 0.35, 15.317], [-0.123, 1.914, 14.209], [6.44, 9.617, 16.236], [5.705, 1.066, 14.622], [4.944, 7.376, 14.128], [9.792, 9.722, 16.093], [3.62, 3.386, 15.208], [6.948, 7.24, 14.424], [1.295, 4.114, 14.572], [2.365, 4.977, 16.668]]}, "run_times": ["melt and quench of 2 cells with the learned potential PET-MAD, 64 runs (169 atoms): 2,249 to 5,240 s each on 4 vCPUs (AMD EPYC, Intel Xeon).", "r²SCAN relaxation, 126 runs (169 atoms): 118 to 813 s each on 16 vCPUs (AMD EPYC, Intel Xeon).", "HSE06 single point, 3 runs (169 atoms): 500 to 731 s each on 16 vCPUs (AMD EPYC)."]}